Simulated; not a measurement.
{"formula": "NaSn2As2", "space_group": "R-3m", "property": "optical response and colour of a metal", "method": {"name": "r²SCAN+rVV10", "program": "dft", "known_error": "In our tests on 21 metals, its reflectance near 633 nm missed the measured one by 4 percentage points in the median, but by 19 to 28 in copper, TiN and AuAl₂, and in an earlier test by 38 in VN."}, "notes": ["The spectrum is that of independent particles, without local fields or spin–orbit coupling. The free electrons' damping isn't calculated, but taken as 0.1 eV. The transitions between bands are smeared by 0.1 eV, and their lifetimes, which would smooth peaks and dips, are left out.", "A reflectance is a flat surface's at normal incidence, and the colour is that of its mirror reflection in daylight. They and ε are means over polarisations. The film is free-standing and has that mean ε, and the sunlight is AM1.5G. The sphere is far smaller than the wavelength, and a value for a range is a mean over photon energy. The dip is the lowest clear local minimum from 390 to 750 nm, and its place is only rough.", "Local fields would change ε most for light polarised perpendicular to its layers.", "The lowest plasmon is taken as the first energy at which ε₁ rises through zero with an ε₂ under 2, or under 5 if that zero is sharp. The strongest peak of energy loss can lie far higher."], "values": {"unscreened_plasma_energy_of_free_electrons_eV": 2.74, "least_unscreened_plasma_energy_over_polarisations_eV": 1.96, "polarisation_of_plasmon_and_onset": "across c", "lowest_plasmon_eV": 0.64, "interband_onset_eV": 0.82, "width_of_clear_window_above_plasmon_eV": 0.18, "reflectance_percent": {"450 nm": 40, "550 nm": 42, "633 nm": 40, "650 nm": 40}, "permittivity_at_633_nm": {"ε1": 14, "ε2": 11}, "dip_in_reflectance": {"wavelength_nm": 460, "reflectance_percent": 40}, "interband_ε2": {"0.5 eV": 0.01, "0.75 eV": 0.48, "1 eV": 8.6, "1.25 eV": 18, "1.5 eV": 8.3, "2 eV": 12, "3 eV": 15, "5 eV": 8.9}, "colour_CIELAB": {"L*": 71, "a*": -2, "b*": 0, "C*": 2}, "sunlight_absorbed_by_an_opaque_piece_percent": 59, "daylight_through_a_10_nm_film_percent": 30, "width_of_hyperbolic_range_eV": 0.06, "absorption_of_a_small_sphere_in_water_um2_per_um3": {"400 to 700 nm": 8.2, "700 to 1350 nm": 4.4}, "mean_interband_ε2_from_800_to_2500_nm": 7.8}, "structure": {"cell": {"a": 4.011, "c": 27.405}, "sites": [["Na", "3a", 0, 0, 0], ["Sn", "6c", 0, 0, 0.211], ["As", "6c", 0, 0, 0.4063]], "relaxed_in": "r²SCAN+rVV10", "starting_structure": "a measured one from the Crystallography Open Database"}, "ground_state": {"method": "r²SCAN+rVV10", "program": "dft", "energy_above_hull_meV_per_atom": 0, "magnetic_order": "none"}, "notes_on_the_results": {"notes": ["The free electrons' plasma energy is 2.74 eV (3.1 across c and 2.0 along c). The plasmon is given for light polarised across c, where the crystal conducts best. With the transitions between bands, the lowest plasmon lies at 0.64 eV, where that polarisation's ε₁ rises through zero and ε₂, with the free electrons' part, is 3.5. With such a loss a zero counts only if its width is under a fifth of its energy, and this one's width is 0.08 eV, which depends on the assumed damping. By axis, the lowest plasmons are: 0.64 eV across c and 0.48 eV along c.", "Up to 8 eV, the mean ε₂ of the transitions between bands has local peaks of 19 at 1.2 eV and 23 at 3.5 eV. For light polarised across c, the ε₂ of the transitions between bands first reaches 1 at 0.82 eV. It stays under 1 from the plasmon up to 0.82 eV, which is a clear window of 0.18 eV.", "At 633 nm, by axis, ε is 17 + 14i across c and 9.9 + 7.2i along c. Depending on the polarisation, it reflects 44% across c and 33% along c, a contrast of 11 points.", "Between 0.5 and 5 eV, a small sphere of it in water absorbs with its most prominent peak at 0.61 eV, where its cross-section for each volume is 11 μm² per μm³ and ε is −2.7 + 4.0i for the polarisation that absorbs most. By 5 eV that cross-section has risen further, to 62. The sphere's plasmon needs ε₁ near −3.5 and a small ε₂.", "From 0.53 eV to 0.59 eV the crystal is hyperbolic: ε₁ is negative for one polarisation and positive for another, and in both larger in size than ε₂. The loss matters least at 0.55 eV, where ε is −8.8 + 5.4i across c and 4.1 + 2.3i along c. Its lower end is set by the positive ε₁, and just beyond it ε is 2.5 + 2.7i along c. Its upper end is set by the negative ε₁, and just beyond it ε is −3.6 + 4.2i across c."]}, "run_times": {"this_property": ["r²SCAN+rVV10 single point with independent-particle optics (5 atoms, 578 k-points, 36 empty bands): 21 min on 4 vCPUs (AMD EPYC)."]}}